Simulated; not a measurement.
{"series": "a molecule that takes the H off one passivated site (at H106, a dangling bond on Si, backed by two Si and one Ge (a centre of the Pb family)) in a stack of SiO₂ on strained Si₀.₅Ge₀.₅(001), by the molecule", "what_changes": "the molecule", "about": "These values are gathered from the members' own records, and the series may have further members that aren't given here. A pair of members is compared in the methods that have both. The methods disagree on it if two put it in opposite orders, each by more than any stated margin, and it's otherwise too close to tell if one is within that margin. Signs are counted likewise. A percentage is null where the mean size is within the margin. Agreement between methods doesn't show that they're right.", "quantities": [{"quantity": "the barrier from the start, in eV", "methods_and_checks": [{"for": ["HF"], "about": "Plane-wave PAW DFT, with waves that fade out about a cutoff of 510 eV and end at 561, the one k-point (¼, ¼, ¼) and 0.01 eV of Gaussian smearing. A learned potential proposed each route, and r²SCAN and HSE06 each relaxed its ends and its elastic band, unless a member's note says otherwise. The other hybrids are single points on HSE06's path, and the other functionals on r²SCAN's. Each member has its own lowest route, so the partner atoms can differ, as well as what the series changes. A route has a start and an end. Each is this route's own local minimum, with the reactants or the products side by side, and their lowest form can lie well under it. A site alone was relaxed once from the clean stack's structure, with no search for lower forms. Against 10 measured activation energies of H₂'s reaction with dangling bonds and of the H's loss, with zero-point terms, HSE06 was 0.35 eV off on average (16% of their size). That missed our marks, but beat predicting no change between like cases. The others' mean misses were: HISS 0.36 eV (17%), r²SCAN 0.39 eV (18%). At the Si and Ge of a channel, its barriers counted from H₂ in the gas were on average 0.33 eV too low (21%), and its energies to free an H atom 0.48 eV too high (18%). Some of the measured barriers count from H₂ dissolved in the oxide, which could move that first error by 0.1 eV (6%) either way. Those are all in Si, SiGe, SiC or SiO₂, and no other material's, passivant's or step's energy was checked. On SiO₂ on strained Si₀.₅Ge₀.₅(001): The disorder of so small a cell leaves a built-in field of about 0.5 V/nm in the film, in HSE06, which shifts its levels with depth."}, {"for": ["H₂", "H₂O"], "about": "Plane-wave PAW DFT, with waves that fade out about a cutoff of 510 eV and end at 561, the one k-point (¼, ¼, ¼) and 0.01 eV of Gaussian smearing. A learned potential proposed each route, and r²SCAN and HSE06 each relaxed its ends and its elastic band, unless a member's note says otherwise. The other hybrids are single points on HSE06's path, and the other functionals on r²SCAN's. Each member has its own lowest route, so the partner atoms can differ, as well as what the series changes. A route has a start and an end. Each is this route's own local minimum, with the reactants or the products side by side, and their lowest form can lie well under it. Against 10 measured activation energies of H₂'s reaction with dangling bonds and of the H's loss, with zero-point terms, HSE06 was 0.35 eV off on average (16% of their size). That missed our marks, but beat predicting no change between like cases. The others' mean misses were: HISS 0.36 eV (17%), r²SCAN 0.39 eV (18%). At the Si and Ge of a channel, its barriers counted from H₂ in the gas were on average 0.33 eV too low (21%), and its energies to free an H atom 0.48 eV too high (18%). Some of the measured barriers count from H₂ dissolved in the oxide, which could move that first error by 0.1 eV (6%) either way. Those are all in Si, SiGe, SiC or SiO₂, and no other material's, passivant's or step's energy was checked. On SiO₂ on strained Si₀.₅Ge₀.₅(001): The disorder of so small a cell leaves a built-in field of about 0.5 V/nm in the film, in HSE06, which shifts its levels with depth."}], "members": [{"member": "HF", "note": "In r²SCAN another route's end, with the products placed otherwise, lies 0.12 eV under this one's, so the barrier from there is that much higher.", "HSE06": 1.6, "HISS": 1.75, "r²SCAN": 1.52, "r²SCAN+rVV10": 1.51, "RPBE": 1.39}, {"member": "H₂", "note": "In r²SCAN another route's end, with the products placed otherwise, lies 0.09 eV under this one's, so the barrier from there is that much higher.", "HSE06": 2.5, "HISS": 2.69, "r²SCAN": 2.48, "r²SCAN+rVV10": 2.47, "RPBE": 2.39}, {"member": "H₂O", "note": "In r²SCAN another route's start, with the reactants placed otherwise, lies 0.26 eV under this one's, so the barrier from there is that much higher.", "HSE06": 1.41, "HISS": 1.59, "r²SCAN": 1.38, "r²SCAN+rVV10": 1.38, "RPBE": 1.24}], "agreement": {"margin": 0.05, "all methods": {"on_each_member's_sign": {"agree": 3, "disagree": 0}, "on_each_pair's_order": {"agree": 3, "disagree": 0}}, "HISS against HSE06": {"on_each_member's_sign": {"agree": 3, "disagree": 0}, "on_each_pair's_order": {"agree": 3, "disagree": 0}, "mean_difference": 0.173, "mean_absolute_difference_as_percent_of_the_mean_size": 9.4, "mean_absolute_difference_in_changes_between_members_as_percent_of_their_mean_size": 3.7}, "r²SCAN against HSE06": {"on_each_member's_sign": {"agree": 3, "disagree": 0}, "on_each_pair's_order": {"agree": 3, "disagree": 0}, "mean_difference": -0.0433, "mean_absolute_difference_as_percent_of_the_mean_size": 2.4, "mean_absolute_difference_in_changes_between_members_as_percent_of_their_mean_size": 5.5}, "r²SCAN+rVV10 against HSE06": {"on_each_member's_sign": {"agree": 3, "disagree": 0}, "on_each_pair's_order": {"agree": 3, "disagree": 0}, "mean_difference": -0.05, "mean_absolute_difference_as_percent_of_the_mean_size": 2.7, "mean_absolute_difference_in_changes_between_members_as_percent_of_their_mean_size": 5.5}, "RPBE against HSE06": {"on_each_member's_sign": {"agree": 3, "disagree": 0}, "on_each_pair's_order": {"agree": 3, "disagree": 0}, "mean_difference": -0.163, "mean_absolute_difference_as_percent_of_the_mean_size": 8.9, "mean_absolute_difference_in_changes_between_members_as_percent_of_their_mean_size": 9.2}}}, {"quantity": "the reverse barrier, in eV", "methods_and_checks": [{"for": ["HF"], "about": "Plane-wave PAW DFT, with waves that fade out about a cutoff of 510 eV and end at 561, the one k-point (¼, ¼, ¼) and 0.01 eV of Gaussian smearing. A learned potential proposed each route, and r²SCAN and HSE06 each relaxed its ends and its elastic band, unless a member's note says otherwise. The other hybrids are single points on HSE06's path, and the other functionals on r²SCAN's. Each member has its own lowest route, so the partner atoms can differ, as well as what the series changes. A route has a start and an end. Each is this route's own local minimum, with the reactants or the products side by side, and their lowest form can lie well under it. A site alone was relaxed once from the clean stack's structure, with no search for lower forms. Against 10 measured activation energies of H₂'s reaction with dangling bonds and of the H's loss, with zero-point terms, HSE06 was 0.35 eV off on average (16% of their size). That missed our marks, but beat predicting no change between like cases. The others' mean misses were: HISS 0.36 eV (17%), r²SCAN 0.39 eV (18%). At the Si and Ge of a channel, its barriers counted from H₂ in the gas were on average 0.33 eV too low (21%), and its energies to free an H atom 0.48 eV too high (18%). Some of the measured barriers count from H₂ dissolved in the oxide, which could move that first error by 0.1 eV (6%) either way. Those are all in Si, SiGe, SiC or SiO₂, and no other material's, passivant's or step's energy was checked. On SiO₂ on strained Si₀.₅Ge₀.₅(001): The disorder of so small a cell leaves a built-in field of about 0.5 V/nm in the film, in HSE06, which shifts its levels with depth."}, {"for": ["H₂", "H₂O"], "about": "Plane-wave PAW DFT, with waves that fade out about a cutoff of 510 eV and end at 561, the one k-point (¼, ¼, ¼) and 0.01 eV of Gaussian smearing. A learned potential proposed each route, and r²SCAN and HSE06 each relaxed its ends and its elastic band, unless a member's note says otherwise. The other hybrids are single points on HSE06's path, and the other functionals on r²SCAN's. Each member has its own lowest route, so the partner atoms can differ, as well as what the series changes. A route has a start and an end. Each is this route's own local minimum, with the reactants or the products side by side, and their lowest form can lie well under it. Against 10 measured activation energies of H₂'s reaction with dangling bonds and of the H's loss, with zero-point terms, HSE06 was 0.35 eV off on average (16% of their size). That missed our marks, but beat predicting no change between like cases. The others' mean misses were: HISS 0.36 eV (17%), r²SCAN 0.39 eV (18%). At the Si and Ge of a channel, its barriers counted from H₂ in the gas were on average 0.33 eV too low (21%), and its energies to free an H atom 0.48 eV too high (18%). Some of the measured barriers count from H₂ dissolved in the oxide, which could move that first error by 0.1 eV (6%) either way. Those are all in Si, SiGe, SiC or SiO₂, and no other material's, passivant's or step's energy was checked. On SiO₂ on strained Si₀.₅Ge₀.₅(001): The disorder of so small a cell leaves a built-in field of about 0.5 V/nm in the film, in HSE06, which shifts its levels with depth."}], "members": [{"member": "HF", "note": "In r²SCAN another route's end, with the products placed otherwise, lies 0.12 eV under this one's, so the barrier from there is that much higher.", "HSE06": 1.95, "HISS": 2.11, "r²SCAN": 1.98, "r²SCAN+rVV10": 1.97, "RPBE": 1.8}, {"member": "H₂", "note": "In r²SCAN another route's end, with the products placed otherwise, lies 0.09 eV under this one's, so the barrier from there is that much higher.", "HSE06": 2.4, "HISS": 2.6, "r²SCAN": 2.39, "r²SCAN+rVV10": 2.38, "RPBE": 2.26}, {"member": "H₂O", "note": "In r²SCAN another route's start, with the reactants placed otherwise, lies 0.26 eV under this one's, so the barrier from there is that much higher.", "HSE06": 1.82, "HISS": 2.02, "r²SCAN": 1.85, "r²SCAN+rVV10": 1.83, "RPBE": 1.74}], "agreement": {"margin": 0.05, "all methods": {"on_each_member's_sign": {"agree": 3, "disagree": 0}, "on_each_pair's_order": {"agree": 3, "disagree": 0}}, "HISS against HSE06": {"on_each_member's_sign": {"agree": 3, "disagree": 0}, "on_each_pair's_order": {"agree": 3, "disagree": 0}, "mean_difference": 0.187, "mean_absolute_difference_as_percent_of_the_mean_size": 9.1, "mean_absolute_difference_in_changes_between_members_as_percent_of_their_mean_size": 6.9}, "r²SCAN against HSE06": {"on_each_member's_sign": {"agree": 3, "disagree": 0}, "on_each_pair's_order": {"agree": 3, "disagree": 0}, "mean_difference": 0.0167, "mean_absolute_difference_as_percent_of_the_mean_size": 1.1, "mean_absolute_difference_in_changes_between_members_as_percent_of_their_mean_size": 6.9}, "r²SCAN+rVV10 against HSE06": {"on_each_member's_sign": {"agree": 3, "disagree": 0}, "on_each_pair's_order": {"agree": 3, "disagree": 0}, "mean_difference": 0.00333, "mean_absolute_difference_as_percent_of_the_mean_size": 0.8, "mean_absolute_difference_in_changes_between_members_as_percent_of_their_mean_size": 6.9}, "RPBE against HSE06": {"on_each_member's_sign": {"agree": 3, "disagree": 0}, "on_each_pair's_order": {"agree": 3, "disagree": 0}, "mean_difference": -0.123, "mean_absolute_difference_as_percent_of_the_mean_size": 6.0, "mean_absolute_difference_in_changes_between_members_as_percent_of_their_mean_size": 12.1}}}, {"quantity": "the reaction energy, in eV", "methods_and_checks": [{"for": ["HF"], "about": "Plane-wave PAW DFT, with waves that fade out about a cutoff of 510 eV and end at 561, the one k-point (¼, ¼, ¼) and 0.01 eV of Gaussian smearing. A learned potential proposed each route, and r²SCAN and HSE06 each relaxed its ends and its elastic band, unless a member's note says otherwise. The other hybrids are single points on HSE06's path, and the other functionals on r²SCAN's. Each member has its own lowest route, so the partner atoms can differ, as well as what the series changes. A route has a start and an end. Each is this route's own local minimum, with the reactants or the products side by side, and their lowest form can lie well under it. A site alone was relaxed once from the clean stack's structure, with no search for lower forms. Against 10 measured activation energies of H₂'s reaction with dangling bonds and of the H's loss, with zero-point terms, HSE06 was 0.35 eV off on average (16% of their size). That missed our marks, but beat predicting no change between like cases. The others' mean misses were: HISS 0.36 eV (17%), r²SCAN 0.39 eV (18%). At the Si and Ge of a channel, its barriers counted from H₂ in the gas were on average 0.33 eV too low (21%), and its energies to free an H atom 0.48 eV too high (18%). Some of the measured barriers count from H₂ dissolved in the oxide, which could move that first error by 0.1 eV (6%) either way. Those are all in Si, SiGe, SiC or SiO₂, and no other material's, passivant's or step's energy was checked. On SiO₂ on strained Si₀.₅Ge₀.₅(001): The disorder of so small a cell leaves a built-in field of about 0.5 V/nm in the film, in HSE06, which shifts its levels with depth."}, {"for": ["H₂", "H₂O"], "about": "Plane-wave PAW DFT, with waves that fade out about a cutoff of 510 eV and end at 561, the one k-point (¼, ¼, ¼) and 0.01 eV of Gaussian smearing. A learned potential proposed each route, and r²SCAN and HSE06 each relaxed its ends and its elastic band, unless a member's note says otherwise. The other hybrids are single points on HSE06's path, and the other functionals on r²SCAN's. Each member has its own lowest route, so the partner atoms can differ, as well as what the series changes. A route has a start and an end. Each is this route's own local minimum, with the reactants or the products side by side, and their lowest form can lie well under it. Against 10 measured activation energies of H₂'s reaction with dangling bonds and of the H's loss, with zero-point terms, HSE06 was 0.35 eV off on average (16% of their size). That missed our marks, but beat predicting no change between like cases. The others' mean misses were: HISS 0.36 eV (17%), r²SCAN 0.39 eV (18%). At the Si and Ge of a channel, its barriers counted from H₂ in the gas were on average 0.33 eV too low (21%), and its energies to free an H atom 0.48 eV too high (18%). Some of the measured barriers count from H₂ dissolved in the oxide, which could move that first error by 0.1 eV (6%) either way. Those are all in Si, SiGe, SiC or SiO₂, and no other material's, passivant's or step's energy was checked. On SiO₂ on strained Si₀.₅Ge₀.₅(001): The disorder of so small a cell leaves a built-in field of about 0.5 V/nm in the film, in HSE06, which shifts its levels with depth."}], "members": [{"member": "HF", "note": "In r²SCAN another route's end, with the products placed otherwise, lies 0.12 eV under this one's, so the barrier from there is that much higher.", "HSE06": -0.34, "HISS": -0.37, "r²SCAN": -0.46, "r²SCAN+rVV10": -0.46, "RPBE": -0.4}, {"member": "H₂", "note": "In r²SCAN another route's end, with the products placed otherwise, lies 0.09 eV under this one's, so the barrier from there is that much higher.", "HSE06": 0.1, "HISS": 0.1, "r²SCAN": 0.09, "r²SCAN+rVV10": 0.09, "RPBE": 0.13}, {"member": "H₂O", "note": "In r²SCAN another route's start, with the reactants placed otherwise, lies 0.26 eV under this one's, so the barrier from there is that much higher.", "HSE06": -0.41, "HISS": -0.43, "r²SCAN": -0.47, "r²SCAN+rVV10": -0.46, "RPBE": -0.5}], "agreement": {"margin": 0.05, "all methods": {"on_each_member's_sign": {"agree": 3, "disagree": 0}, "on_each_pair's_order": {"agree": 2, "disagree": 0, "too_close_to_tell": 1}}, "HISS against HSE06": {"on_each_member's_sign": {"agree": 3, "disagree": 0}, "on_each_pair's_order": {"agree": 3, "disagree": 0}, "mean_difference": -0.0167, "mean_absolute_difference_as_percent_of_the_mean_size": 5.9, "mean_absolute_difference_in_changes_between_members_as_percent_of_their_mean_size": 5.9}, "r²SCAN against HSE06": {"on_each_member's_sign": {"agree": 3, "disagree": 0}, "on_each_pair's_order": {"agree": 2, "disagree": 0, "too_close_to_tell": 1}, "mean_difference": -0.0633, "mean_absolute_difference_as_percent_of_the_mean_size": 22.4, "mean_absolute_difference_in_changes_between_members_as_percent_of_their_mean_size": 21.6}, "r²SCAN+rVV10 against HSE06": {"on_each_member's_sign": {"agree": 3, "disagree": 0}, "on_each_pair's_order": {"agree": 2, "disagree": 0, "too_close_to_tell": 1}, "mean_difference": -0.06, "mean_absolute_difference_as_percent_of_the_mean_size": 21.2, "mean_absolute_difference_in_changes_between_members_as_percent_of_their_mean_size": 21.6}, "RPBE against HSE06": {"on_each_member's_sign": {"agree": 3, "disagree": 0}, "on_each_pair's_order": {"agree": 3, "disagree": 0}, "mean_difference": -0.04, "mean_absolute_difference_as_percent_of_the_mean_size": 21.2, "mean_absolute_difference_in_changes_between_members_as_percent_of_their_mean_size": 23.5}}}, {"quantity": "the top's height over the separated reactants, with the site neutral, any molecule in the gas and any carrier at the band edge of Si₀.₅Ge₀.₅, in eV", "methods_and_checks": [{"for": ["HF"], "about": "Plane-wave PAW DFT, with waves that fade out about a cutoff of 510 eV and end at 561, the one k-point (¼, ¼, ¼) and 0.01 eV of Gaussian smearing. A learned potential proposed each route, and r²SCAN and HSE06 each relaxed its ends and its elastic band, unless a member's note says otherwise. The other hybrids are single points on HSE06's path, and the other functionals on r²SCAN's. Each member has its own lowest route, so the partner atoms can differ, as well as what the series changes. A route has a start and an end. Each is this route's own local minimum, with the reactants or the products side by side, and their lowest form can lie well under it. A site alone was relaxed once from the clean stack's structure, with no search for lower forms. Against 10 measured activation energies of H₂'s reaction with dangling bonds and of the H's loss, with zero-point terms, HSE06 was 0.35 eV off on average (16% of their size). That missed our marks, but beat predicting no change between like cases. The others' mean misses were: HISS 0.36 eV (17%), r²SCAN 0.39 eV (18%). At the Si and Ge of a channel, its barriers counted from H₂ in the gas were on average 0.33 eV too low (21%), and its energies to free an H atom 0.48 eV too high (18%). Some of the measured barriers count from H₂ dissolved in the oxide, which could move that first error by 0.1 eV (6%) either way. Those are all in Si, SiGe, SiC or SiO₂, and no other material's, passivant's or step's energy was checked. On SiO₂ on strained Si₀.₅Ge₀.₅(001): The disorder of so small a cell leaves a built-in field of about 0.5 V/nm in the film, in HSE06, which shifts its levels with depth."}, {"for": ["H₂", "H₂O"], "about": "Plane-wave PAW DFT, with waves that fade out about a cutoff of 510 eV and end at 561, the one k-point (¼, ¼, ¼) and 0.01 eV of Gaussian smearing. A learned potential proposed each route, and r²SCAN and HSE06 each relaxed its ends and its elastic band, unless a member's note says otherwise. The other hybrids are single points on HSE06's path, and the other functionals on r²SCAN's. Each member has its own lowest route, so the partner atoms can differ, as well as what the series changes. A route has a start and an end. Each is this route's own local minimum, with the reactants or the products side by side, and their lowest form can lie well under it. Against 10 measured activation energies of H₂'s reaction with dangling bonds and of the H's loss, with zero-point terms, HSE06 was 0.35 eV off on average (16% of their size). That missed our marks, but beat predicting no change between like cases. The others' mean misses were: HISS 0.36 eV (17%), r²SCAN 0.39 eV (18%). At the Si and Ge of a channel, its barriers counted from H₂ in the gas were on average 0.33 eV too low (21%), and its energies to free an H atom 0.48 eV too high (18%). Some of the measured barriers count from H₂ dissolved in the oxide, which could move that first error by 0.1 eV (6%) either way. Those are all in Si, SiGe, SiC or SiO₂, and no other material's, passivant's or step's energy was checked. On SiO₂ on strained Si₀.₅Ge₀.₅(001): The disorder of so small a cell leaves a built-in field of about 0.5 V/nm in the film, in HSE06, which shifts its levels with depth."}], "members": [{"member": "HF", "note": "In r²SCAN another route's end, with the products placed otherwise, lies 0.12 eV under this one's, so the barrier from there is that much higher.", "HSE06": 1.44, "HISS": 1.54, "r²SCAN": 1.17, "r²SCAN+rVV10": 1.02, "RPBE": 1.54}, {"member": "H₂", "note": "In r²SCAN another route's end, with the products placed otherwise, lies 0.09 eV under this one's, so the barrier from there is that much higher.", "HSE06": 2.64, "HISS": 2.8, "r²SCAN": 2.55, "r²SCAN+rVV10": 2.45, "RPBE": 2.74}, {"member": "H₂O", "note": "In r²SCAN another route's start, with the reactants placed otherwise, lies 0.26 eV under this one's, so the barrier from there is that much higher.", "HSE06": 1.64, "HISS": 1.75, "r²SCAN": 1.36, "r²SCAN+rVV10": 1.15, "RPBE": 1.9}], "agreement": {"margin": 0.05, "all methods": {"on_each_member's_sign": {"agree": 3, "disagree": 0}, "on_each_pair's_order": {"agree": 3, "disagree": 0}}, "HISS against HSE06": {"on_each_member's_sign": {"agree": 3, "disagree": 0}, "on_each_pair's_order": {"agree": 3, "disagree": 0}, "mean_difference": 0.123, "mean_absolute_difference_as_percent_of_the_mean_size": 6.5, "mean_absolute_difference_in_changes_between_members_as_percent_of_their_mean_size": 5.0}, "r²SCAN against HSE06": {"on_each_member's_sign": {"agree": 3, "disagree": 0}, "on_each_pair's_order": {"agree": 3, "disagree": 0}, "mean_difference": -0.213, "mean_absolute_difference_as_percent_of_the_mean_size": 11.2, "mean_absolute_difference_in_changes_between_members_as_percent_of_their_mean_size": 15.8}, "r²SCAN+rVV10 against HSE06": {"on_each_member's_sign": {"agree": 3, "disagree": 0}, "on_each_pair's_order": {"agree": 3, "disagree": 0}, "mean_difference": -0.367, "mean_absolute_difference_as_percent_of_the_mean_size": 19.2, "mean_absolute_difference_in_changes_between_members_as_percent_of_their_mean_size": 25.0}, "RPBE against HSE06": {"on_each_member's_sign": {"agree": 3, "disagree": 0}, "on_each_pair's_order": {"agree": 3, "disagree": 0}, "mean_difference": 0.153, "mean_absolute_difference_as_percent_of_the_mean_size": 8.0, "mean_absolute_difference_in_changes_between_members_as_percent_of_their_mean_size": 13.3}}}]}